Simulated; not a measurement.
{"formula": "SrTh2Se5", "space_group": "P2_1/c", "property": "Bader charges", "method": {"name": "r²SCAN+rVV10, with Bader's analysis of the density", "program": "our DFT code", "known_error": "In our tests on over 100 crystals, our DFT code's and VASP's mean charges of an element differed by 0.01 e in the median, and by about 0.3 e at most, in perchlorates, where our DFT code's match a calculation with all the electrons."}, "notes": ["Sites are numbered by element in the order of the structure's list, and are given only where an element's atoms differ by 0.05 e or more.", "A Bader charge is not an oxidation state: in a salt it's usually smaller, and in an alloy it also counts how the atoms share the space.", "Our own script averages the atoms' charges, and gives any maximum of the density on a bond between two like atoms of a non-metal or metalloid to those atoms.", "The values leave out spin–orbit coupling.", "The remaining notes are on the crystal's structure and ground state.", "The gap in r²SCAN+rVV10 is typically 20 to 30% too narrow, by our tests.", "With spin–orbit coupling a gap in r²SCAN+rVV10 is usually too narrow, so it needn't be nearer the real one than the gap without."], "caution": "The crystal's structure or ground state is in some doubt; see the notes after the results.", "structure": {"cell": {"a": 8.753, "b": 7.914, "c": 12.547, "beta": 89.96}, "sites": [["Sr", "4e", 0.0058, 0.0372, 0.1735], ["Th", "4e", 0.2478, 0.5751, 0.009], ["Th", "4e", 0.4983, 0.5198, 0.3207], ["Se", "4e", 0.0426, 0.174, 0.4116], ["Se", "4e", 0.263, 0.6968, 0.782], ["Se", "4e", 0.2743, 0.1714, 0.6859], ["Se", "4e", 0.2768, 0.541, 0.5013], ["Se", "4e", 0.4564, 0.1618, 0.3996]], "relaxed_in": "r²SCAN+rVV10", "starting_structure": "a measured one from the Crystallography Open Database"}, "values": {"mean_charges_e": {"Sr": 1.54, "Th": 2.23, "Se": -1.2}, "charges_of_unlike_sites_e": {"Se1": -1.22, "Se2": -1.25, "Se3": -1.22, "Se4": -1.21, "Se5": -1.12}, "mean_basin_volumes_Å3": {"Sr": 19.6, "Th": 21.3, "Se": 31.0}}, "ground_state": {"method": "r²SCAN+rVV10", "program": "our DFT code", "energy_above_hull_meV_per_atom": 0, "magnetic_order": "none"}, "notes_on_the_results": {"notes": ["The remaining notes are on the crystal's structure and ground state.", "The ground state's band edges weren't searched for again with spin–orbit coupling, so its gap with that may be too wide."]}, "run_times": {"this_property": ["Our DFT code, r²SCAN+rVV10 single point with Bader charges (32 atoms, 48 k-points): 53 s on 16 vCPUs (Intel Xeon)."]}}